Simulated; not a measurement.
{"formula": "Hf3NbZn12", "space_group": "P4/mmm", "property": "relaxed structure and formation energy", "method": {"name": "r²SCAN", "program": "dft", "known_error": "On alloys and other crystals with few anions or none in our tests, it missed measured formation enthalpies by 0.05 eV per atom and volumes by 1.5% on average. Its competing phases and elements may have used any of our builds. Put on one zero, their energies agreed within 0.13 meV per atom in nine of ten, but about one magnetic run in fifty ended in another state."}, "notes": ["A learned potential took the relaxation's first steps, and DFT finished it. No distortion of lower symmetry was looked for, except any that an order of spins or orbitals brings, so the crystal may be unstable against one.", "The values with spin–orbit coupling rest on a further run, with no atom moved. All the others leave it out.", "The hull is built from a list of measured and predicted phases of these elements, in the same method. Most of those were relaxed by a learned potential and then loosely by DFT, which in a few left the potential's cell as it was.", "In our tests the cohesive energies of 22 transition metals missed by 0.4 eV per atom on average, and a compound carries its elements' errors in proportion.", "The states at the Fermi level are averaged over about 0.1 eV.", "A label such as Hf1 counts that element's sites, in the structure's order.", "The formation energy is relative to hcp Hf, bcc Nb and hcp Zn.", "Our list of phases has no other structure of this formula, so none was compared."], "structure": {"cell": {"a": 3.964, "c": 15.967}, "sites": [["Hf", "1a", 0, 0, 0], ["Hf", "2g", 0, 0, 0.2537], ["Nb", "1b", 0, 0, 0.5], ["Zn", "1c", 0.5, 0.5, 0], ["Zn", "1d", 0.5, 0.5, 0.5], ["Zn", "2h", 0.5, 0.5, 0.2529], ["Zn", "4i", 0, 0.5, 0.1267], ["Zn", "4i", 0, 0.5, 0.38]], "relaxed_in": "r²SCAN", "before_relaxation": {"source": "a calculated one from the Alexandria database", "space_group": "P4/mmm", "cell": {"a": 3.989, "c": 16.271}, "sites": [["Hf", "1a", 0, 0, 0], ["Hf", "2g", 0, 0, 0.2541], ["Nb", "1b", 0, 0, 0.5], ["Zn", "1c", 0.5, 0.5, 0], ["Zn", "1d", 0.5, 0.5, 0.5], ["Zn", "2h", 0.5, 0.5, 0.2547], ["Zn", "4i", 0, 0.5, 0.1269], ["Zn", "4i", 0, 0.5, 0.38]]}}, "values": {"formation_energy_eV_per_atom": -0.211, "energy_above_hull_meV_per_atom": 21, "cohesive_energy_eV_per_atom": 2.91, "band_gap_eV": 0.0, "states_at_fermi_level_per_eV_per_atom": 0.53, "unenhanced_sommerfeld_coefficient_mJ_per_K2_per_mol_of_atoms": 1.25, "density_g_per_cm3": 9.35, "volume_Å3_per_atom": 15.68, "magnetic_order": "none", "formation_energy_with_spin_orbit_eV_per_atom": -0.211, "band_gap_with_spin_orbit_eV": 0.0, "states_at_fermi_level_with_spin_orbit_per_eV_per_atom": 0.53, "dimensions_of_bonding": 3, "is_polar": false, "nearest_neighbours_Å": {"Nb–Zn": 2.76, "Zn–Zn": 2.76, "Hf–Zn": 2.8}, "neighbours": {"Hf1 and Hf2": "12 Zn at 2.80 to 2.84 Å [cuboctahedron]", "Nb": "12 Zn (8 at 2.76 and 4 at 2.80 Å) [cuboctahedron]", "Zn1 and Zn3": "4 Hf at 2.80 Å and 8 Zn at 2.83 to 2.84 Å [cuboctahedron]", "Zn2": "8 Zn at 2.76 Å and 4 Nb at 2.80 Å [cuboctahedron]", "Zn4": "8 Zn (4 at 2.80 and 4 at 2.83 Å) and 4 Hf (2 at 2.83 and 2 at 2.84 Å) [cuboctahedron]", "Zn5": "2 Nb at 2.76 Å, 8 Zn (2 at 2.76, 4 at 2.80 and 2 at 2.84 Å) and 2 Hf at 2.83 Å [cuboctahedron]"}, "shortest_distances_of_other_pairs_Å": {"Hf–Nb": 3.93, "Hf–Hf": 3.96, "Nb–Nb": 3.96}, "lowest_mixture_of_other_formulas": [{"formula": "Hf6Zn23", "space_group": "Fm-3m", "share_of_atoms": 0.494, "formation_energy_eV_per_atom": -0.219, "structure_is_from": "Alexandria"}, {"formula": "HfZn2", "space_group": "Fd-3m", "share_of_atoms": 0.256, "formation_energy_eV_per_atom": -0.288, "structure_is_from": "the Materials Project"}, {"formula": "NbZn3", "space_group": "Pm-3m", "share_of_atoms": 0.25, "formation_energy_eV_per_atom": -0.203, "structure_is_from": "the Materials Project"}], "energy_above_that_mixture_meV_per_atom": 21}, "notes_on_the_results": {"notes": ["No lower state came from starting with parallel spins."]}, "run_times": {"relaxation_and_ground_state": ["The learned potential PET-MAD, first guess at the structure, which DFT may not use (16 atoms): 20 s on 4 vCPUs (AMD EPYC).", "r²SCAN single point, 2 runs (16 atoms): 13 s (32 k-points, spin-polarised) and 20 s (243 k-points, light settings) on 4 vCPUs (AMD EPYC).", "r²SCAN single point, 3 runs (16 atoms): from 11 s (243 k-points, spin-polarised, light settings) to 20 s (864 k-points) on 16 vCPUs (AMD EPYC), summing to 44 s.", "r²SCAN relaxation (16 atoms, 196 k-points, 5 steps): 17 s on 16 vCPUs (AMD EPYC).", "r²SCAN single point with band energies (16 atoms, 196 k-points, bands at 111 k-points): 17 s on 16 vCPUs (AMD EPYC).", "r²SCAN single point with density of states (16 atoms, 98 k-points, 784-point k-mesh for the density of states): 16 s on 16 vCPUs (AMD EPYC).", "r²SCAN+SOC single point with density of states (16 atoms, 98 k-points, 784-point k-mesh for the density of states): 43 s on 16 vCPUs (AMD EPYC).", "Together these used 40 vCPU-minutes."]}}